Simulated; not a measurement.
{"property": "adsorption energy", "adsorbate": "aniline", "adsorbate_name": "aniline", "adsorbate_formula": "C6H7N", "surface": "bare cubic TaN(100), distorted", "series": ["Adsorption of ammonia and the primary amines, RNH2, on bare cubic TaN(100), distorted, changing the group R", "Adsorption of substituted benzenes on bare cubic TaN(100), distorted, changing the substituent", "Adsorption of aniline on the bare (100) faces of cubic nitrides and carbides, changing the compound"], "definition": "The energy of the slab with one adsorbate, less those of the relaxed clean slab and the free adsorbate, so that a negative one means binding. It has no zero-point, thermal or spin–orbit term.", "method": "Plane-wave PAW DFT, with a dipole correction and Gaussian smearing of 0.2 eV, extrapolated to none. r²SCAN+rVV10 relaxed the slabs at a cutoff of 570 eV with a Γ-centred 3×3 mesh. rev-vdW-DF2 and vdW-DF2 each relaxed the lowest structure and its references again, with no search of its own (so a looser form may be lower in it) and with the slab scaled to its own lattice, at 510 eV (570 for vdW-DF2). The free adsorbate is in a box, at Γ with 0.01 eV of smearing, relaxed from a conformer that the learned potential OrbMol chose. The DFT code's cutoffs are the middle of a smooth edge, and its single points have its search for lower electronic states. The slab's runs have no spin.", "slab": "The slab was cut from the bulk crystal, with 3 atomic layers. The lowest is held at the bulk's places. The best arrangements from annealing with the learned potential PET-MAD-S were at most 0.01 eV lower in DFT. Its cell has 48 Ta and 48 N, and one adsorbate on one side, which is 0.65 per nm².", "search": "The learned potential PET-MAD with D3 and another learned potential proposed poses from 240 starts and 64 further moves. DFT took a few steps in 10 trials, and went on to relax 4. The search was for the whole molecule, and didn't look for its reactions, whose products may lie much lower. Starts were put in contact, so a barrier may lie between the gas and a structure here.", "known_errors": "Against 5 measured energies of small molecules on RuO₂, IrO₂ and TiN, r²SCAN+rVV10 failed our check. It missed them by 0.47 eV on average (41% of their mean), mostly binding too strongly. The other methods' errors in the energies were 31% in rev-vdW-DF2, 17% in vdW-DF2 and 36% in RPBE. Against the RPA on its own structures, on Cu, Ru, Mo and TiN, r²SCAN+rVV10 bound molecules more strongly by 0.42 eV on average (44%, in 38 cases), and atoms and radicals by 0.45 eV (12%, in 17). rev-vdW-DF2 did so by 21% and 13%. In 70 random cases, two searches that were at least as thorough as this one differed by over 0.05 eV in five (by up to 1.2 eV, or about 50%), and in a sixth only one of them found a minimum with the molecule whole. So a lower structure is missed in a few per cent or more. In 25 cases, 1.3 to 2 times the area moved the energy by 0.02 eV on average (1%), and 0.19 at most. On ten metallic faces two more held layers moved CO's and O's energies by 0.06 eV on average (2%), and by 0.13 at most. ", "notes": ["Real cubic TaN has vacancies. This perfect, thin slab distorts, which lifts one top N in four and lowers the energy by about 0.17 eV for each top Ta. That pattern is this cell's, not a measured one, and an adsorbate can change it.", "The energies here count from a higher, metastable form."], "adsorption_energy_eV": {"r²SCAN+rVV10": -2.34, "rev-vdW-DF2": -2.09, "vdW-DF2": -1.04}, "agreement": "The 3 functionals agree on the sign. They span 1.30 eV, or 56% of r²SCAN+rVV10's value.", "log10_of_the_desorption_rate_per_s": {"about": "Only an estimate, which takes the binding energy for the barrier. Its prefactor of 1e16 per second is assumed, and could be off by two or three powers of ten. Each 0.1 eV of error in the energy is about another, and r²SCAN+rVV10 mostly binds too strongly, so the true rate is probably higher, and may lie outside the range. A reaction may come first.", "150 °C": {"r²SCAN+rVV10": -12, "range_over_the_functionals": [-12, 4]}, "300 °C": {"r²SCAN+rVV10": -5, "range_over_the_functionals": [-5, 7]}}, "in_r²SCAN+rVV10": {"geometry": {"about": "A bond here is a distance within 0.4 Å of the sum of two covalent radii, or 0.3 Å with H.", "binding": "5 of its C are each bonded to 1 Ta of the surface.", "bonds_to_the_surface": {"adsorbate C (which had bonds to 2 C and 1 H) to surface Ta (which had 5 N among its neighbours)": {"ang": [2.33, 2.37, 2.41, 2.43, 2.74], "bond_index_ICOBI": [0.49, 0.48, 0.44, 0.38, 0.15]}}, "height_of_its_lowest_C_over_the_outermost_N_ang": 1.74, "its_most_changed_bonds_free_and_adsorbed_ang": {"C–C": [[1.386, 1.531], [1.386, 1.518], [1.399, 1.445], [1.39, 1.432]], "C–N": [[1.39, 1.353]]}, "largest_move_in_the_slab_but_for_H_ang": {"N": 0.34}, "shortest_distance_to_its_periodic_images_ang": 6.86}, "parts_of_the_energy_eV": {"straining_the_slab": 0.88, "straining_the_adsorbate": 2.42, "joining_the_two_in_those_shapes": -5.64}, "rVV10's_term_within_the_whole_eV": -0.73, "bader_charges_e": {"net_on_the_adsorbate's_atoms": -0.94, "at_its_closest_bonds_before_and_after": {"adsorbate C (which had bonds to 2 C and 1 H)": [-0.01, -0.26], "surface Ta (which had 5 N among its neighbours)": [1.82, 1.94]}}, "dipole_of_the_free_adsorbate_debye": 1.7, "work_function_clean_and_covered_eV": [3.35, 3.12], "d_band_centre_of_the_clean_site_from_the_fermi_level_eV": {"Ta": 0.56}, "other_relaxed_structures": [{"binding": "4 of its C are each bonded to 1 Ta of the surface.", "closest_bonds": ["adsorbate C (which had bonds to 2 C and 1 H) to surface Ta (which had 5 N among its neighbours), 2.30 Å", "adsorbate C (which had bonds to 2 C and 1 H) to surface Ta (which had 5 N among its neighbours), 2.37 Å"], "energy_from_the_same_zero_eV": -2.3}, {"binding": "4 of its C are each bonded to 1 Ta of the surface; its N is bonded to 1 Ta of the surface.", "closest_bonds": ["adsorbate C (which had bonds to 2 C and 1 H) to surface Ta (which had 5 N among its neighbours), 2.34 Å", "adsorbate C (which had bonds to 2 C and 1 H) to surface Ta (which had 5 N among its neighbours), 2.35 Å"], "energy_from_the_same_zero_eV": -2.13}], "structure": {"about": "In Å, from the slab's nearest atom, with z along the outward normal.", "cell_ang": [[12.409, 0.0, 0.0], [0.0, 12.409, 0.0], [0.0, 0.0, 26.0]], "adsorbate": ["N -4.23 1.36 3.17", "C -3.04 1.40 2.54", "C -2.48 2.69 2.20", "C -0.96 2.72 2.22", "C -0.26 1.52 2.37", "C -0.85 0.23 2.16", "C -2.38 0.17 2.21", "H -4.74 0.48 3.16", "H -4.82 2.18 3.11", "H -2.92 3.49 2.79", "H -0.51 3.62 2.63", "H 0.78 1.56 2.68", "H -0.36 -0.58 2.71", "H -2.77 -0.68 2.77"], "nearest_atoms_of_the_slab": ["Ta 0.00 0.00 0.00", "Ta -3.20 3.06 -0.04", "Ta -3.18 -0.20 -0.04", "Ta 0.00 2.84 -0.01", "N 1.69 1.43 0.26", "N -1.66 1.43 -0.19", "N -4.69 1.43 0.15", "N -1.58 4.58 -0.04", "N -1.57 -1.72 -0.03", "N -4.73 4.55 0.44", "N -4.72 -1.68 0.47", "N 1.46 4.53 0.23", "N 1.46 -1.67 0.23", "Ta -6.14 3.02 -0.14", "Ta -6.12 -0.17 -0.13", "Ta 0.08 6.19 -0.11", "Ta -3.25 -3.13 -0.12", "Ta -3.25 6.00 -0.13", "Ta 3.00 3.05 -0.15"]}}, "as_the_other_functionals_relaxed_it": {"rev-vdW-DF2": {"lattice_longer_by_percent": 0.4, "bond_from_its_C_to_Ta_ang": 2.38}, "vdW-DF2": {"lattice_longer_by_percent": 2.9, "binding": "4 of its C are each bonded to 1 Ta of the surface.", "bond_from_its_C_to_Ta_ang": 2.35, "note": "Relaxed again without the adsorbate, its slab ended 0.05 eV below its first form in this functional, and its energies count from that lower one."}}, "orbital_levels_from_the_vacuum_eV": {"about": "An empty level within 1.2 eV of the vacuum is left out.", "r²SCAN+rVV10": {"free_adsorbate": {"highest_filled": -5.13}}}, "runs_below": "They are those on the slab with its adsorbate, and any that ran out of memory. The references' had like inputs, and are left out with their warnings. The first steps were stopped after six on purpose, which the DFT code can call a failure.", "run_times": ["run in the DFT code that needed more memory, 15 runs: 126 to 313 s each on 8 vCPUs (AMD EPYC).", "relaxations with a learned potential, and not DFT (110 atoms): 41 s on one shared H100.", "search for poses with the learned potential PET-MAD-S 1.6.0 and D3 (110 atoms): 1,342 s on 16 vCPUs (AMD EPYC).", "r²SCAN+rVV10 first steps from several poses in the DFT code, 3 runs (110 atoms): 1,195 to 2,679 s each on 16 vCPUs (AMD EPYC).", "r²SCAN+rVV10 relaxation, 4 runs (110 atoms): 848 to 1,492 s each on 16 vCPUs (AMD EPYC).", "r²SCAN+rVV10 single point, 4 runs (110 atoms): 577 to 1,470 s each on 16 vCPUs (AMD EPYC).", "rev-vdW-DF2 relaxation (110 atoms): 484 s on 16 vCPUs (AMD EPYC).", "rev-vdW-DF2 single point (110 atoms): 215 s on 16 vCPUs (AMD EPYC).", "vdW-DF2 relaxation (110 atoms): 1,510 s on 16 vCPUs (AMD EPYC).", "vdW-DF2 single point (110 atoms): 248 s on 16 vCPUs (AMD EPYC)."]}